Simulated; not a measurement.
{"material": "amorphous SiO₂/largely crystalline HfO₂ with an oxide layer of 75% Mg and 25% B", "family": "dipole layers between amorphous silica and largely crystalline hafnia", "design": {"dopant": "Mg", "codopant": "B", "share": 25}, "added_cations_1e14_per_cm2": {"B": 1.81, "Mg": 5.44}, "method": "Learned potentials made this structure. NEP89 quenched the two films, and PET-MAD relaxed them, and then, with every mass set to 25 u, melted the middle of the stack at 5000 K, held it at 3200 K for 4.5 ps, cooled it to 1400 K in 9 ps and then to 100 K, and relaxed it. r²SCAN at 500 eV (PAW, Γ point, dipole correction) then relaxed it for up to 12 steps, towards 0.12 eV/Å. Atoms tagged 0 stayed where the potentials put them, and those tagged 2 moved as one body. The undoped stacks' and crystalline oxides' values were calculated beforehand in the DFT code, with the same PAW files. A threshold shift is the vacuum step of a blank, which is the same stack with a layer of HfO₂, less this stack's.", "check_against_measurements": "This method missed its check: for six elements, differences between mean shifts were 0.32 V off, where 0.25 was allowed and predicting no change gives 0.44. That supports a large change's direction, and not its size. The other quantities are unchecked.", "limits": "There is no silicon channel, gate metal or fixed charge, and the layer was put at the interface by hand. The potentials have no explicit long-range electrostatics. PET-MAD's energies favour large dipoles more than r²SCAN's do, so it probably exaggerates differences between layers. The slab's free faces can set its gap. The melt's height is fixed by an assumed volume for each oxide, which the added thickness mostly repeats.", "note": "This is one small glass. Its step scatters from glass to glass by 0.6 to 1.2 V, depending on the layer, so only the mean of many is a prediction. A state's shares are as the DFT code divides it among the atoms, and another division would give other shares.", "zero_of_the_shifts": "The blank only adds HfO₂ to HfO₂, which should shift nothing, yet its vacuum step lies 0.26 ± 0.05 V from that of the stack with no layer, for an unknown cause. So the zero of these shifts is unsure by about that much, and those from the blank were mostly more negative than the measured ones. This layer's mean shift is negative from the blank and positive from the stack with no layer, so the calculation doesn't show which way it moves a threshold.", "threshold_shift_of_all_cells_V": {"mean": -0.248, "standard_error": 0.075, "cells": 127, "mean_from_the_stack_with_no_layer": 0.017}, "r2SCAN": {"vacuum_step_hafnia_less_silica_eV": -1.574, "slab_gap_eV": 3.638, "highest_filled_state_shares": {"O": 0.94, "Si": 0.04, "Hf": 0.0, "Mg": 0.01, "B": 0.0}, "lowest_empty_state_shares": {"O": 0.38, "Si": 0.0, "Hf": 0.61, "Mg": 0.0, "B": 0.0}, "threshold_shift_V": 0.606, "largest_force_left_eV_per_angstrom": 0.192, "dopants": {"B": {"effective_coordination_number": 2.94, "oxygen_bond_angstrom": 1.377, "share_of_its_oxygens_on_Si": 0.17, "share_of_its_oxygens_on_Hf": 0.83}, "Mg": {"effective_coordination_number": 4.23, "oxygen_bond_angstrom": 2.024, "share_of_its_oxygens_on_Si": 0.36, "share_of_its_oxygens_on_Hf": 0.73}}, "Si_O_Si_bridges": 43, "oxygens_on_one_Si": 10, "O_O_bonds": 0}, "structure_from_the_learned_potentials": {"cell_angstrom": [10.5, 10.5, 28.0], "elements": "O O O Si O O Si O O Si Si Si O O Si Si O Si O Si O Si Si Si O O Si O Si O O O Si Si O O Si O O Si O O Si O O O O O O O O O O Si O Si Si O O Si O O O O O O O O Si O O O O Hf Hf O O O O O O O O Hf Hf O O Hf O O O Hf O O O O Hf Hf O O O O Hf O Hf O O O Hf O Hf Hf O O O O O Hf Hf Hf O O O Hf Hf O O Hf O Hf O O O Hf O Hf O O O O Hf O Hf O Mg O O Mg O B Mg O O O B Mg O Mg O O Mg", "tags": "01101111001111000100001000001101110101111011110100001100111001111000101021211221222121121211111111222211122221221211122112212211122222112112221111111111111111111", "positions_angstrom": [[9.99, 1.163, 5.205], [6.348, 0.568, 11.018], [4.91, 9.528, 12.853], [6.334, 0.602, 6.994], [10.278, 8.664, 9.19], [2.307, 5.616, 15.14], [9.489, 3.753, 10.824], [2.134, 1.758, 9.34], [8.33, 4.993, 7.697], [7.31, 4.896, 8.961], [1.14, 2.86, 8.661], [4.357, 9.195, 9.413], [8.916, 0.599, 9.908], [9.761, 5.235, 11.557], [10.016, 8.405, 7.585], [2.273, 7.023, 6.815], [2.165, 5.665, 5.916], [5.662, 7.058, 10.765], [5.89, 4.426, 8.281], [10.462, 2.546, 5.994], [2.137, 4.033, 7.986], [7.879, 7.685, 5.771], [3.002, 5.632, 13.674], [8.198, 4.75, 6.08], [9.816, 9.944, 7.084], [5.176, 10.099, 6.442], [4.969, 8.501, 6.664], [7.59, 0.715, 5.976], [6.341, 2.588, 14.244], [6.788, 6.185, 9.934], [8.616, 7.689, 7.209], [4.034, 4.503, 13.344], [0.603, 6.179, 11.886], [9.615, 9.637, 10.319], [2.608, 6.528, 8.34], [8.07, 3.925, 10.012], [9.007, 10.452, 5.759], [8.133, 6.673, 13.786], [1.382, 6.54, 10.52], [7.381, 10.438, 9.949], [3.678, 0.746, 11.471], [3.49, 7.952, 6.22], [5.015, 8.035, 13.462], [8.057, 8.993, 10.54], [0.23, 3.492, 9.838], [5.458, 1.664, 13.172], [8.546, 9.016, 5.008], [0.025, 7.436, 12.644], [6.987, 0.029, 8.359], [0.841, 7.789, 6.864], [8.214, 6.169, 5.237], [1.482, 3.083, 5.633], [4.166, 6.392, 10.521], [5.132, 0.438, 12.143], [6.249, 7.796, 5.926], [5.566, 3.624, 6.882], [2.769, 6.976, 9.862], [5.956, 7.166, 12.385], [4.437, 2.867, 10.281], [2.477, 4.132, 6.401], [10.492, 2.224, 7.576], [9.264, 2.838, 12.102], [5.489, 8.675, 10.469], [4.258, 0.27, 9.084], [3.654, 7.174, 13.564], [5.664, 2.043, 7.194], [4.088, 3.887, 6.254], [4.992, 8.235, 8.253], [3.626, 1.534, 10.013], [6.736, 4.058, 5.833], [2.92, 8.608, 9.873], [9.41, 3.754, 5.65], [3.652, 0.289, 20.979], [9.166, 0.437, 18.915], [2.239, 5.546, 21.464], [2.715, 7.373, 17.284], [2.509, 8.941, 19.367], [8.86, 2.047, 22.943], [8.862, 9.043, 22.944], [0.326, 3.935, 17.195], [1.124, 0.296, 21.178], [6.375, 3.797, 21.179], [0.802, 9.047, 22.99], [3.596, 1.723, 16.249], [10.156, 0.295, 22.57], [1.688, 5.385, 12.735], [5.647, 8.445, 14.949], [2.24, 9.045, 21.464], [6.675, 3.836, 13.286], [8.861, 5.547, 22.946], [0.103, 6.825, 17.012], [0.13, 3.92, 19.23], [3.053, 3.725, 17.007], [7.437, 1.579, 19.18], [1.953, 5.182, 19.164], [4.668, 5.53, 18.848], [3.926, 7.377, 18.908], [6.851, 1.901, 17.234], [8.903, 7.29, 20.986], [3.61, 9.043, 22.937], [8.904, 0.291, 20.987], [0.801, 2.046, 22.991], [8.839, 8.438, 13.034], [10.426, 9.24, 18.452], [9.016, 6.722, 15.622], [6.376, 0.298, 21.178], [3.65, 3.793, 20.98], [1.122, 3.796, 21.176], [4.903, 7.296, 22.565], [7.927, 3.517, 17.132], [7.492, 9.047, 21.471], [2.238, 2.047, 21.463], [7.972, 9.023, 19.28], [6.049, 2.046, 22.992], [2.826, 0.304, 17.498], [4.891, 1.986, 18.127], [10.222, 2.016, 19.232], [4.903, 0.295, 22.564], [10.156, 3.795, 22.57], [1.786, 5.471, 16.95], [2.397, 2.349, 19.449], [1.125, 7.295, 21.177], [6.376, 7.297, 21.18], [3.797, 3.653, 18.844], [4.903, 3.795, 22.564], [6.05, 5.545, 22.992], [9.468, 5.534, 19.214], [9.429, 3.019, 15.962], [5.426, 2.625, 15.62], [7.49, 2.047, 21.47], [3.608, 2.044, 22.934], [3.61, 5.547, 22.935], [0.803, 5.544, 22.99], [10.155, 7.295, 22.569], [0.954, 10.088, 15.767], [9.346, 7.445, 18.745], [3.652, 7.291, 20.979], [5.092, 8.888, 18.579], [8.096, 10.237, 13.343], [8.9, 3.794, 20.987], [7.491, 5.546, 21.472], [6.05, 9.048, 22.991], [1.666, 9.188, 17.409], [1.95, 1.69, 15.178], [9.448, 1.02, 12.703], [4.481, 0.045, 15.441], [10.231, 9.856, 11.769], [6.779, 8.753, 17.726], [7.705, 2.014, 14.942], [5.538, 9.743, 15.526], [8.506, 0.008, 15.251], [7.964, 7.235, 17.265], [9.363, 4.711, 14.962], [10.182, 1.302, 14.683], [0.902, 0.817, 15.186], [8.397, 4.769, 13.204], [8.795, 0.972, 17.007], [4.007, 0.126, 19.038], [6.642, 10.154, 16.318], [9.274, 8.589, 15.006], [4.984, 3.586, 12.014]]}, "structure_after_r2SCAN": {"cell_angstrom": [10.5, 10.5, 28.0], "elements": "O O O Si O O Si O O Si Si Si O O Si Si O Si O Si O Si Si Si O O Si O Si O O O Si Si O O Si O O Si O O Si O O O O O O O O O O Si O Si Si O O Si O O O O O O O O Si O O O O Hf Hf O O O O O O O O Hf Hf O O Hf O O O Hf O O O O Hf Hf O O O O Hf O Hf O O O Hf O Hf Hf O O O O O Hf Hf Hf O O O Hf Hf O O Hf O Hf O O O Hf O Hf O O O O Hf O Hf O Mg O O Mg O B Mg O O O B Mg O Mg O O Mg", "tags": "01101111001111000100001000001101110101111011110100001100111001111000101021211221222121121211111111222211122221221211122112212211122222112112221111111111111111111", "positions_angstrom": [[9.99, 1.163, 5.205], [6.354, 0.399, 11.06], [4.828, 9.3, 12.884], [6.334, 0.602, 6.994], [10.311, 8.586, 9.168], [2.257, 5.203, 14.982], [9.514, 3.652, 10.803], [2.175, 1.737, 9.333], [8.33, 4.993, 7.697], [7.31, 4.896, 8.961], [1.172, 2.827, 8.647], [4.33, 9.154, 9.415], [8.925, 0.465, 10.085], [9.855, 5.082, 11.592], [10.016, 8.405, 7.585], [2.273, 7.023, 6.815], [2.165, 5.665, 5.916], [5.625, 6.991, 10.737], [5.89, 4.426, 8.281], [10.462, 2.546, 5.994], [2.137, 4.033, 7.986], [7.879, 7.685, 5.771], [3.098, 5.349, 13.6], [8.198, 4.75, 6.08], [9.816, 9.944, 7.084], [5.176, 10.099, 6.442], [4.969, 8.501, 6.664], [7.59, 0.715, 5.976], [6.429, 2.226, 14.278], [6.772, 6.169, 9.9], [8.616, 7.689, 7.209], [4.215, 4.285, 13.376], [0.722, 5.977, 11.944], [9.544, 9.417, 10.321], [2.608, 6.528, 8.34], [8.09, 3.926, 10.017], [9.007, 10.452, 5.759], [8.219, 6.29, 13.754], [1.332, 6.59, 10.573], [7.368, 10.334, 9.935], [3.687, 0.58, 11.448], [3.49, 7.952, 6.22], [5.037, 7.796, 13.45], [7.98, 8.82, 10.314], [0.258, 3.426, 9.828], [5.455, 1.38, 13.224], [8.546, 9.016, 5.008], [0.224, 7.055, 13.004], [6.987, 0.029, 8.359], [0.841, 7.789, 6.864], [8.214, 6.169, 5.237], [1.482, 3.083, 5.633], [4.116, 6.366, 10.509], [5.11, 0.196, 12.154], [6.249, 7.796, 5.926], [5.566, 3.624, 6.882], [2.72, 6.972, 9.869], [5.986, 7.008, 12.339], [4.516, 2.733, 10.332], [2.477, 4.132, 6.401], [10.492, 2.224, 7.576], [9.27, 2.663, 12.041], [5.428, 8.608, 10.49], [4.266, 0.221, 9.058], [3.691, 6.918, 13.607], [5.664, 2.043, 7.194], [4.088, 3.887, 6.254], [4.992, 8.235, 8.253], [3.654, 1.448, 10.023], [6.736, 4.058, 5.833], [2.88, 8.599, 9.852], [9.41, 3.754, 5.65], [3.865, -0.272, 20.878], [9.322, -0.155, 18.809], [2.452, 4.985, 21.363], [2.936, 6.848, 17.141], [2.703, 8.371, 19.259], [9.073, 1.486, 22.842], [9.075, 8.482, 22.843], [0.56, 3.389, 17.064], [1.337, -0.265, 21.077], [6.588, 3.236, 21.078], [1.015, 8.486, 22.889], [3.714, 1.271, 16.246], [10.369, -0.266, 22.47], [1.927, 5.081, 12.493], [5.79, 8.108, 14.892], [2.453, 8.485, 21.363], [6.767, 3.482, 13.341], [9.074, 4.986, 22.845], [0.308, 6.389, 16.902], [0.527, 3.226, 19.106], [3.273, 3.315, 16.907], [7.601, 1.027, 19.134], [2.333, 4.734, 19.077], [5.006, 5.012, 18.758], [4.102, 6.789, 18.798], [7.0, 1.421, 17.245], [9.116, 6.729, 20.885], [3.823, 8.482, 22.836], [9.117, -0.27, 20.886], [1.015, 1.486, 22.89], [8.958, 8.077, 13.102], [10.622, 8.694, 18.387], [9.208, 6.276, 15.547], [6.589, -0.263, 21.077], [3.864, 3.232, 20.879], [1.336, 3.235, 21.075], [5.116, 6.735, 22.464], [8.101, 3.022, 17.133], [7.705, 8.486, 21.37], [2.451, 1.486, 21.362], [8.165, 8.468, 19.188], [6.263, 1.485, 22.891], [2.97, -0.214, 17.452], [5.017, 1.478, 18.129], [10.377, 1.411, 19.165], [5.116, -0.266, 22.463], [10.369, 3.234, 22.469], [1.962, 4.984, 16.83], [2.427, 2.012, 19.284], [1.338, 6.734, 21.076], [6.59, 6.736, 21.079], [4.017, 3.233, 18.759], [5.116, 3.234, 22.464], [6.263, 4.984, 22.892], [10.018, 4.999, 19.146], [9.563, 2.562, 15.912], [5.582, 2.22, 15.683], [7.703, 1.486, 21.369], [3.822, 1.483, 22.833], [3.824, 4.986, 22.834], [1.016, 4.984, 22.889], [10.369, 6.734, 22.468], [1.083, 9.619, 15.706], [9.599, 6.858, 18.672], [3.866, 6.73, 20.878], [5.282, 8.288, 18.468], [8.132, 9.854, 13.318], [9.114, 3.233, 20.886], [7.704, 4.986, 21.371], [6.263, 8.487, 22.89], [1.835, 8.649, 17.303], [2.092, 1.215, 15.141], [9.372, 0.764, 12.633], [4.672, -0.324, 15.452], [10.176, 9.407, 11.777], [6.985, 8.166, 17.636], [7.831, 1.604, 14.856], [5.714, 9.361, 15.53], [8.611, -0.381, 15.208], [8.173, 6.626, 17.228], [9.466, 4.272, 14.936], [10.311, 0.867, 14.622], [1.029, 0.358, 15.131], [8.477, 4.388, 13.208], [8.955, 0.518, 16.942], [4.228, -0.495, 18.926], [6.807, 9.712, 16.349], [9.291, 8.218, 15.059], [5.125, 3.311, 12.078]]}, "run_times": ["melt and quench of 2 cells with the learned potential PET-MAD, 64 runs (161 atoms): 2,740 to 5,607 s each on 4 vCPUs (AMD EPYC, Intel Xeon).", "r²SCAN relaxation, 128 runs (161 atoms): 110 to 922 s each on 16 vCPUs (AMD EPYC, Intel Xeon).", "HSE06 single point, 4 runs (161 atoms): 529 to 701 s each on 16 vCPUs (AMD EPYC, Intel Xeon)."]}